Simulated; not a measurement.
{"formula": "Sc4ZnC2Sb", "space_group": "P-6m2", "property": "magnetic ground state among collinear orders", "method": {"name": "r²SCAN", "program": "dft", "known_error": "On metals with no moment on V to Ni or in an f shell in our tests, it told rightly whether a magnet has a net moment or is an antiferromagnet in 4 of 7, gave moments to 7 of 18 that have no magnetic order, and made weak magnets' moments several times too large. Its competing phases and elements may have used any of our builds. Put on one zero, their energies agreed within 0.13 meV per atom in nine of ten, but about one magnetic run in fifty ended in another state."}, "notes": ["The moments are spins alone, and a site's is that within a sphere whose radius is about 0.4 of its atom's shortest bond.", "A label such as Sc2 counts that element's sites, in the structure's order.", "The values with spin–orbit coupling rest on a further run, with no atom moved and the spins started along c. All the others leave it out.", "r²SCAN can give a metal moments that are too large, or that the real one lacks, and can choose the wrong order."], "caution": "Some of these results are doubtful; see the notes after them.", "values": {"magnetic_order": "ferromagnetic", "kind_of_order_is_decided_in_this_method": false, "net_moment_μB_per_formula_unit": 1.13, "magnetisation_T": 0.094, "site_moments_μB": {"Sc2": 0.11, "Zn": 0.18}, "spin_polarisation_at_fermi_level_percent": -8, "with_spin_orbit": {"sizes_of_spin_moments_μB": {"Zn": 0.18}, "net_spin_moment_μB_per_formula_unit": 1.21}, "without_it_on_the_same_k_points": {"sizes_of_spin_moments_μB": {"Zn": 0.18}, "net_spin_moment_μB_per_formula_unit": 1.21}, "list_of_orders": [{"order": "spins opposed in none of the Zn–Zn pairs at 3.39 Å, none at 5.87 Å and all at 14.11 Å", "energy_meV_per_magnetic_atom": -0.2}, {"order": "spins opposed in none of the Zn–Zn pairs at 3.39 Å, none at 5.87 Å and half at 14.11 Å", "energy_meV_per_magnetic_atom": -0.1}, {"order": "parallel spins", "energy_meV_per_magnetic_atom": 0}, {"order": "spins opposed in 2/3 of the Zn–Zn pairs at 3.39 Å, 2/3 at 5.87 Å and none at 14.11 Å", "energy_meV_per_magnetic_atom": 4.8}]}, "structure": {"cell": {"a": 3.384, "c": 14.125}, "sites": [["Sc", "2g", 0, 0, 0.3312], ["Sc", "2h", "1/3", "2/3", 0.1605], ["Zn", "1a", 0, 0, 0], ["C", "2i", "2/3", "1/3", 0.2474], ["Sb", "1d", "1/3", "2/3", 0.5]], "relaxed_in": "r²SCAN", "starting_structure": "a calculated one from the Open Quantum Materials Database"}, "ground_state": {"method": "r²SCAN", "program": "dft", "energy_above_hull_meV_per_atom": 99}, "notes_on_the_results": {"notes": ["By their coarse meshes of k-points, the list's energies can be several meV off.", "The polarisation is averaged over about 0.1 eV, and is negative since it favours the minority spin.", "The magnetic order is undecided, since the lowest states are too close to rank with confidence. One of them has opposed spins and no net moment, and the values are for another.", "This is the lowest state found from seven collinear starts. The list's distances and energies, per magnetic atom, are from rougher runs with fewer k-points, on the structure relaxed from parallel spins. With the full k-points, and relaxed only where that promised a gain, the best other state lies 0.2 meV per magnetic atom higher. The list leaves out further states, from +4.8 up. The atoms that count as magnetic here are half of the Sc and all of the Zn."]}}